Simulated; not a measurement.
{"formula": "Rb2Ac2USe6", "space_group": "C2/m", "property": "refractive index and optical absorption", "method": {"name": "r²SCAN+rVV10 by independent particles, moved to HSE06's gap, without excitons, local fields, phonons or spin–orbit coupling", "program": "dft", "known_error": "We have no test on magnets, and in our tests on 54 other crystals with direct gaps over 1.2 eV, it missed the refractive index measured below the gap by 3% on average."}, "notes": ["Spin–orbit coupling, which is left out, splits a partly filled f shell, and may change the gap and this spectrum markedly.", "The onsets share the error of HSE06's gap. We have no test on such magnets, and in our tests on four magnetic dioxides of actinides HSE06 missed the measured gap by 0.3 eV on average.", "The remaining notes are on the crystal's structure and ground state.", "A partly filled 5f shell has several states in r²SCAN, and a calculation can end in one that is up to 0.1 eV per atom above the lowest, with another gap and another ranking of the magnetic orders.", "The ground state's moments on uranium are the spins alone, without the orbital moments that spin–orbit coupling brings. The real moments on uranium, and their order, may be quite different, or they may vanish.", "r²SCAN puts the filled 5f levels of uranium too high and the empty ones too low, so the real gap may be much wider than r²SCAN's.", "With spin–orbit coupling a gap in r²SCAN+rVV10 is usually too narrow, so it needn't be nearer the real one than the gap without.", "r²SCAN+rVV10 can choose the wrong magnetic order, or give one to a crystal that really has none."], "caution": "Some of these results are doubtful; see the notes after them.", "structure": {"cell": {"a": 7.755, "b": 13.273, "c": 8.37, "beta": 108.23}, "sites": [["Rb", "4g", 0, 0.1714, 0], ["Ac", "4h", 0, 0.3343, 0.5], ["U", "2c", 0, 0, 0.5], ["Se", "4i", 0.2373, 0, 0.2998], ["Se", "8j", 0.2231, 0.1566, 0.7009]], "relaxed_in": "r²SCAN+rVV10", "starting_structure": "a calculated one from the Alexandria database"}, "values": {"refractive_index_at_long_wavelengths": 2.06, "electronic_permittivity": 4.24, "refractive_index_at_589_nm": 2.13, "refractive_index_at_589_nm_by_polarisation": {"perpendicular to the ab plane": 2.02, "at 29° from a": 2.18, "at 29° from b": 2.19}, "birefringence_at_long_wavelengths": 0.138, "birefringence_at_589_nm": 0.167, "abbe_number": null, "onset_of_direct_absorption_at_1_per_μm_eV": 2.83, "onset_above_band_gap_eV": 0.11, "onset_of_direct_absorption_at_10_per_μm_eV": 3.94, "direct_absorption_at_589_nm_per_μm": 0, "efficiency_of_an_ideal_solar_cell_0.5_μm_thick_by_direct_absorption_percent": 2.3}, "ground_state": {"method": "r²SCAN+rVV10", "program": "dft", "energy_above_hull_meV_per_atom": 60, "magnetic_order": "antiferromagnetic", "kind_of_order_is_decided_in_this_method": false}, "notes_on_the_results": {"notes": ["Every transition is moved up by 1.77 eV, which makes the least direct gap 2.74 eV, as in HSE06. The band gap in HSE06 is 2.72 eV, and without phonons nothing is absorbed between the two.", "The transition across r²SCAN+rVV10's least direct gap is forbidden or nearly so: its Kane energy 2|p|²/m is under 0.01 eV. The first transition at that point whose mean Kane energy is 1 eV or more lies 2.26 eV higher.", "Some polarisation reaches 1 per μm at 2.79 eV, but from 3.26 to 3.63 eV none does, and only at 3.72 eV do they all. The first polarisation lies at 41° from a and the last at 26° from c, 84° apart. In between, the strongest absorption falls back to 0.00 per μm, at 3.42 eV.", "Up to 10 eV, the mean ε₂, smoothed by 0.1 eV, has peaks of 5.1 at 6.1 eV and 6.4 at 8.5 eV.", "The mean index rises by 0.0625 from 656 to 486 nm, for an Abbe number of 18.2, which doesn't count, since the crystal absorbs at or near those wavelengths.", "Sunlight (AM1.5G) offers 3.8 mA/cm² above the band gap of 2.72 eV, of which a film 500 nm thick on a mirror, with no reflection at its front, absorbs 1.0. With only the radiative loss of a perfect absorber with that gap, a film's efficiency would be 2.3%. That is as uncertain as the absorption near the edge.", "The shift exceeds the gap that it corrects, so the strength of the absorption near the edge is uncertain. Where that absorption is strong, the index is uncertain too, even at long wavelengths. In a magnet one shift for all transitions is crude, and those within an ion's own shell, which colour many such crystals, are missing. Its magnetic order, with its orbitals, has less symmetry than the given structure, and so adds to any difference between polarisations. Domains, or warmth, would average that part out. With uranium, spin–orbit coupling could lower the edge by anything from almost nothing to about 1.2 eV, and no value from this spectrum is corrected for that. If p, d or f levels of uranium form a band edge, spin–orbit coupling mixes them, which can brighten a weak or forbidden transition, though not one that parity forbids, and can shrink the spread between polarisations. r²SCAN+rVV10 misplaces the f levels of uranium, so the transitions from or to them are unreliable.", "A weaker band lies below the main absorption, and the onset at 1 per μm may be either's.", "The remaining notes are on the crystal's structure and ground state.", "The magnetic order is undecided, since the orders that were compared may have ended in different structures or states.", "In its magnetic order, a distortion strains the crystal by up to 0.2%, which is averaged out in the structure that is given.", "The ground state's band edges weren't searched for again with spin–orbit coupling, so its gap with that may be too wide."]}, "run_times": {"this_property": ["HSE06 single point with band energies, 2 runs (22 atoms, 8 k-points, bands at 1 k-point, spin-polarised): 34 to 54 min each on 32 vCPUs (Intel Xeon).", "PBEsol+U single point, 2 runs (22 atoms, 4 k-points, spin-polarised): 42 s to 14 min each on 4 vCPUs (Intel Xeon).", "PBEsol+U search for the lowest filling of the orbitals (22 atoms, 4 k-points, spin-polarised, light settings): 14 min on 4 vCPUs (Intel Xeon).", "r²SCAN+rVV10 single point with independent-particle optics, with its SCF unconverged, 2 runs (22 atoms, 64 k-points, spin-polarised): 7.1 min (1 k-point for the optics, 110 empty bands) and 13 min (210 empty bands) on 16 vCPUs.", "r²SCAN+rVV10 single point with independent-particle optics, 2 runs (22 atoms, 64 k-points, spin-polarised): 33 min (1 k-point for the optics, 110 empty bands) and 63 min (210 empty bands, k·p interpolation between the k-points) on 32 vCPUs (Intel Xeon).", "Together these used 105 vCPU-hours."]}}